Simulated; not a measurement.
{"formula": "NaLuS2", "space_group": "R-3m", "property": "relaxed structure and ground state", "method": {"name": "B3LYP", "program": "dft", "in_general": "The crystal is relaxed with density functional theory in a plane-wave PAW code, using B3LYP, a hybrid functional that was fitted to molecules, with a fifth of exact exchange, with spin. DFT starts from a learned potential's guess (PET-MAD or PET-OMat) where that lies near the starting structure, and from the starting structure too where the guess goes far. A few collinear magnetic orders are tried wherever a moment survives, and the relaxation keeps the starting symmetry unless such an order lowers it. All this is at 0 K, for perfectly ordered crystals, without zero-point energy, spin–orbit coupling, a Hubbard U or long-range dispersion forces. Here r²SCAN relaxes each crystal first and searches its magnetic orders. B3LYP then relaxes it again on a coarser k-mesh, and its energy is corrected to the usual mesh by the change that r²SCAN shows between the two. In HSE06, where we tested it, that leaves an error of about 2 meV per atom in an insulator, and up to 20 in a metal. Where both functionals give a crystal no moments and a gap of over 0.15 eV, and r²SCAN shows that the coarser mesh displaces its structure, that is corrected in the same way."}, "values": {"volume_Å3_per_atom": 22.59, "density_g_per_cm3": 4.82, "formation_energy_eV_per_atom": -2.104, "band_gap_eV": 3.81, "least_direct_gap_eV": 4.8, "magnetic_order": "none"}, "structure": {"cell": {"a": 3.942, "c": 20.14}, "sites": [["Na", "3a", 0, 0, 0], ["Lu", "3b", 0, 0, 0.5], ["S", "6c", 0, 0, 0.2409]], "relaxed_in": "B3LYP", "starting_structure": "a measured one from the Crystallography Open Database", "before_relaxation": {"space_group": "R-3m", "cell": {"a": 3.891, "c": 19.85}, "sites": [["Na", "3a", 0, 0, 0], ["Lu", "3b", 0, 0, 0.5], ["S", "6c", 0, 0, 0.2415]]}}, "measured": ["Measured at 300 K: a = 3.891 Å and c = 19.850 Å (Fábry et al., Acta Crystallographica C, 2014; COD 2019541). The relaxed volume is 4.1% larger. In the measured cell, the relaxed fractional coordinates put every atom within 0.02 Å of its measured place."], "notes_on_the_results": {"notes": ["Relaxed NaLuS₂: space group R-3m, 4 atoms in the primitive cell, 22.59 Å³ per atom, 4.82 g/cm³", "Neighbours: Na has 6 S at 2.94 Å [NaS₆ octahedron, angles 84 to 96°]. Lu has 6 S at 2.72 Å [LuS₆ octahedron]. S has 3 Lu at 2.72 Å and 3 Na at 2.94 Å. The shortest Na–Na distance is 3.94 Å and Lu–Lu 3.94 Å.", "Formation energy: −2.104 eV per atom, from bcc Na (space group Im-3m), hcp Lu (space group P6_3/mmc, ferromagnetic in the lowest state that our search found in B3LYP, unlike the real metal) and orthorhombic S₈ (space group Fddd).", "Magnetism: no moments.", "r²SCAN had relaxed the crystal to 21.60 Å³ per atom.", "Band gap (B3LYP): 3.81 eV, indirect, from Γ to the zone-boundary point k = (0, 0.5, 1). The least direct gap is 4.80 eV, at the zone-boundary point k = (0, 0.5, 1). On this structure r²SCAN's gap is 2.78 eV, and its least direct gap is 3.74 eV. Here k is in the reciprocal axes of the conventional cell."]}, "run_times": {"this_calculation": ["r²SCAN single point, 4 runs (4 atoms): from 3 s (64 k-points) to 6 s (500 k-points) on 4 vCPUs, summing to 18 s.", "r²SCAN relaxation (4 atoms, 108 k-points, 5 steps): 5 s on 4 vCPUs (Intel Xeon 6975P-C).", "B3LYP relaxation (4 atoms, 64 k-points, 5 steps): 10 s on 16 vCPUs (AMD EPYC).", "r²SCAN single point with band energies, 2 runs (4 atoms, 108 k-points): 3 s (bands at 38 k-points) and 4 s (bands at 80 k-points) on 4 vCPUs (AMD EPYC).", "B3LYP single point with band energies (4 atoms, 108 k-points, bands at 2 k-points): 7 s on 16 vCPUs (AMD EPYC).", "Together these used 6.5 vCPU-minutes."]}}